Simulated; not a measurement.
{"formula": "Ag4CdSi2S7", "space_group": "Cc", "property": "point defect", "of": {"defect": "Co on Cd's site"}, "method": {"name": "DD-RSH-CAM supercell at one k-point, with the atoms held where r²SCAN left them after a search in PBEsol, and corrected for its size", "program": "VASP 6.6.1, with our DFT code for the band gap and the permittivities, and pydefect 0.10.1 for the correction", "known_error": "Only four levels of V to Ni in semiconductors were checked, which were 0.5 eV from measured ones on average and up to 1.2."}, "notes": ["Charges from +3 to −3 were calculated, in a supercell of 84 atoms whose images lie 10.6 Å apart. There, at one mean-value k-point, away from Γ, VASP relaxed 39 defect structures with PBEsol, and then, with r²SCAN, the best at each charge that the defect held. A relaxation stops, often at its first step in the second functional, once it is predicted to gain under 4 meV more in the first or 8 meV in the second, and that gain is counted. One that runs out of steps may have up to 50 meV left. The size correction (after Kumagai and Oba) uses a static permittivity of 9.4 to 9.5 by axis.", "Where Co has a partly filled d or f shell, its levels are less sure, since its structures and spins come from semilocal functionals, and a hybrid too can misplace such a shell.", "Only the nearest neighbours are listed, so longer bonds may be left out.", "The remaining notes are on the crystal's structure and ground state.", "r²SCAN puts Cu's and Ag's filled d levels too high, so such a compound's gap is typically 0.6 to 1.1 eV too narrow, and can close."], "caution": "Some of these results are doubtful; see the notes after them.", "structure": {"cell": {"a": 17.219, "b": 6.712, "c": 10.566, "beta": 93.35}, "sites": [["Ag", "4a", 0, 0.1034, 0], ["Ag", "4a", 0.0675, 0.2875, 0.3618], ["Ag", "4a", 0.219, 0.3033, 0.077], ["Ag", "4a", 0.2705, 0.1688, 0.46], ["Cd", "4a", 0.426, 0.1659, 0.1719], ["Si", "4a", 0.1362, 0.1856, 0.7157], ["Si", "4a", 0.3457, 0.3276, 0.7883], ["S", "4a", 0.0475, 0.3237, 0.8185], ["S", "4a", 0.1088, 0.1121, 0.1717], ["S", "4a", 0.1591, 0.3472, 0.5535], ["S", "4a", 0.2416, 0.1769, 0.8528], ["S", "4a", 0.3173, 0.3661, 0.2633], ["S", "4a", 0.3861, 0.1952, 0.6218], ["S", "4a", 0.4312, 0.2795, 0.9381]], "relaxed_in": "r²SCAN", "starting_structure": "a guess, made by putting other elements into another crystal's structure, and relaxing or resizing it with learned potentials"}, "values": {"host_band_gap_eV": 2.9, "stable_charges": [0], "transition_levels": []}, "ground_state": {"method": "r²SCAN", "program": "our DFT code", "energy_above_hull_meV_per_atom": 5, "magnetic_order": "none"}, "notes_on_the_results": {"notes": ["VASP then ran DD-RSH-CAM on five of the defect's structures and on the perfect cell, with the atoms held. Those are the states that were stable in r²SCAN or might become so, with any other spin that lay lowest in PBEsol but that neither of the two could hold, and the hybrid hasn't tested any other charge. The valence-band top is the perfect cell's highest level, moved by r²SCAN's step from its k-point to the true top, and the gap of 2.9 eV is DD-RSH-CAM's by our DFT code. DD-RSH-CAM's share of exact exchange falls from 100% at short range to 17% at long range, which is the inverse of the crystal's electronic permittivity, and is half way between at 0.4 Å.", "The defect is neutral at every Fermi level, with no level found in the gap. No positive state was found to be stable in the gap. No negative state was found to be stable in the gap.", "Counting from the valence-band top, the study from r²SCAN's energies, in HSE06's gap of 2.4 eV, has (0/−1) at 1.85 eV. That puts (0/−1) 0.53 eV below HSE06's conduction-band bottom.", "At a charge of 0, with three unpaired electrons and 97% of the atoms' spin on one Co, it has 4 S at 2.30 to 2.36 Å, where Cd had 4 S at 2.53 to 2.59 Å.", "In DD-RSH-CAM some of the charge is in a band at a charge of +3 and +1, so those are left out.", "At a charge of 0, DD-RSH-CAM leaves a force of 0.7 eV/Å, net of any in the perfect cell, on an atom, so that state might gain up to some tenths of an eV by relaxing."]}, "run_times": {"this_property": ["Our DFT code, r²SCAN DFPT permittivity and Born charges with their ground state (28 atoms, 24 k-points, further k-points of its own for the field's response): 2.7 min on 16 vCPUs (AMD EPYC).", "Our DFT code, RPA@r²SCAN dielectric matrix at one q-point with its ground state (28 atoms, 3 k-points, 2,543 empty bands, 100 eV screening cutoff): 9.4 min on 16 vCPUs (AMD EPYC).", "Our DFT code, DD-RSH-CAM single point (28 atoms, 30 k-points): 5.3 min on 32 vCPUs (AMD EPYC).", "Our DFT code, DD-RSH-CAM's screened stand-in single point with band energies (28 atoms, 30 k-points, bands at 2 k-points): 7.7 min on 32 vCPUs (AMD EPYC).", "Our DFT code, r²SCAN single point (28 atoms, 24 k-points): 44 s on 4 vCPUs (AMD EPYC).", "Our DFT code, HSE06 single point with band energies (28 atoms, 30 k-points, bands at 2 k-points): 7.4 min on 32 vCPUs (AMD EPYC).", "Our DFT code, r²SCAN single point with band energies (28 atoms, 36 k-points, bands at 4 k-points): 16 s on 16 vCPUs (AMD EPYC).", "Our DFT code, r²SCAN DFPT Γ-point phonons, permittivity and Born charges with their ground state (28 atoms, 24 k-points, further k-points of its own for the field's response): 5.5 min on 16 vCPUs (AMD EPYC).", "pydefect, finite-size charge corrections, 44 runs: 2 to 4 s each on 4 vCPUs, summing to 99 s.", "Its runs, timed or not, include those on the perfect crystal, and the semilocal search for the defect's structures."]}}